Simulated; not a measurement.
{"formula": "Pd6AuGe", "space_group": "P4/mmm", "property": "optical response and colour of a metal", "method": {"name": "r²SCAN", "program": "dft", "known_error": "In our tests on 21 metals, its reflectance near 633 nm missed the measured one by 4 percentage points in the median, but by 19 to 28 in copper, TiN and AuAl₂, and in an earlier test by 38 in VN."}, "notes": ["The spectrum is that of independent particles, without local fields or spin–orbit coupling. The free electrons' damping isn't calculated, but taken as 0.1 eV. The transitions between bands are smeared by 0.1 eV, and their lifetimes, which would smooth peaks and dips, are left out.", "A reflectance is a flat surface's at normal incidence, and the colour is that of its mirror reflection in daylight. They and ε are means over polarisations. The film is free-standing and has that mean ε, and the sunlight is AM1.5G. The sphere is far smaller than the wavelength, and a value for a range is a mean over photon energy.", "The lowest plasmon is taken as the first energy at which ε₁ rises through zero with an ε₂ under 2, or under 5 if that zero is sharp."], "values": {"unscreened_plasma_energy_of_free_electrons_eV": 4.66, "least_unscreened_plasma_energy_over_polarisations_eV": 4.51, "polarisation_of_plasmon_and_onset": "none, as they are those of the mean ε", "lowest_plasmon_eV": null, "interband_onset_eV": null, "reflectance_percent": {"450 nm": 56, "550 nm": 59, "633 nm": 61, "650 nm": 61}, "permittivity_at_633_nm": {"ε1": -7.0, "ε2": 19}, "interband_ε2": {"0.5 eV": 104, "0.75 eV": 74, "1 eV": 39, "1.25 eV": 27, "1.5 eV": 23, "2 eV": 19, "3 eV": 12, "5 eV": 6.2}, "plasmonic_quality_−ε1/ε2_at_633_nm": 0.36, "colour_CIELAB": {"L*": 81, "a*": 1, "b*": 3, "C*": 3}, "sunlight_absorbed_by_an_opaque_piece_percent": 34, "daylight_through_a_10_nm_film_percent": 25, "width_of_hyperbolic_range_eV": 0.0, "absorption_of_a_small_sphere_in_water_um2_per_um3": {"400 to 700 nm": 17, "700 to 1350 nm": 4.6}, "mean_interband_ε2_from_800_to_2500_nm": 50}, "structure": {"cell": {"a": 4.035, "c": 7.443}, "sites": [["Pd", "1a", 0, 0, 0], ["Pd", "1b", 0, 0, 0.5], ["Pd", "4i", 0, 0.5, 0.2631], ["Au", "1c", 0.5, 0.5, 0], ["Ge", "1d", 0.5, 0.5, 0.5]], "relaxed_in": "r²SCAN", "starting_structure": "a calculated one from the Alexandria database"}, "ground_state": {"method": "r²SCAN", "program": "dft", "energy_above_hull_meV_per_atom": 60, "magnetic_order": "none"}, "notes_on_the_results": {"notes": ["The free electrons' plasma energy is 4.66 eV (4.5 across c and 4.9 along c). The mean ε₁ first rises through zero at 7.36 eV, but with an ε₂ of 3.1 that is too damped to count as a plasmon. With such a loss a zero counts only if its width is under a fifth of its energy, and this one's width is 5.38 eV. The mean ε has no plasmon up to 24 eV.", "The mean ε₂ of the transitions between bands is already over 1 at 0.3 eV, the lowest energy that is looked at, so no onset is given.", "The absorption of a small sphere of it in water has no strong, clear peak between 0.5 and 5 eV, but rises to 76 μm² per μm³ by 5 eV. The sphere's plasmon needs ε₁ near −3.5 and a small ε₂.", "From 7.31 eV to 7.54 eV, ε₁ is negative for one polarisation and positive for another. But to count as hyperbolic it has to be larger in size than ε₂ in both, and no such range is 0.05 eV wide. Within that stretch it comes nearest at 7.40 eV, where ε is 0.12 + 3.1i across c and −0.12 + 3.1i along c."]}, "run_times": {"this_property": ["r²SCAN single point with independent-particle optics (8 atoms, 486 k-points, 140 bands, k·p interpolation between the k-points): 1.7 min on 4 vCPUs (AMD EPYC)."]}}